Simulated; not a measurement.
{"material": "Ag(001) on CaF₂(110) (fluorite structure)", "family": "metal films on oxides and halides", "design": {"metal": "Ag(001)", "substrate": "CaF2(110)"}, "interface": "Ag(001) on CaF₂(110) (fluorite structure)", "metal_structure": "fcc", "model": "A clean film on a clean face, at 0 K. It is strained to a common cell with at least six of its atoms to a layer, and never to a smaller one or a multiple of that, even where the two lattices match, so it usually meets the face at many different sites. The work of adhesion is the work to part them, or twice the metal's surface energy if that is less. The contact angle follows from it by the Young–Dupré equation.", "method": "r²SCAN+rVV10 with PAW at 450 eV, in the DFT code. The learned potential PET-MAD searched for the face's reconstruction and the film's placing, and DFT relaxed the lowest that it found, with the ceramic's lower half held and the film's outer layers rigid. There is no dipole correction. Each material's crystal and surface energy, and an insulator's band edges, were calculated once beforehand, and aren't among this design's timed runs.", "check_against_measurements": {"summary": "The work of adhesion was compared with published wetting, mostly read at second hand (Harding 1970, Ogino 1973, Li 1992, Gladkikh 2015, and others). Nearly all is of liquid drops, whose works were divided by 0.78, the median ratio of the liquids' measured tensions to the calculated surface energies. On 46 pairs, changes were 0.73 J/m² off, against 0.84 for predicting none, but changes of substrate alone were no better than predicting none, and Fe, Co and Ni on silica came out about 1 J/m² too low. So the least change is supported only for a change of metal. A single contact angle, fitted to all pairs, does better, at 0.60. Pairs that reacted in the laboratory were left out, though some are allowed here, such as Ti on MgO. The angle was not scored, and the height and the barrier are unchecked. Three pairs that were found later, on Y₂O₃ and BaTiO₃, were missed by 0.4 to 0.6 J/m², and leave those figures nearly as they are. Only 16 of the listed crystals were compared, so the rest are unchecked, as are films of Sb, Bi and compounds.", "properties": {"work of adhesion": {"bar": "missed, with an error in a change of 0.73 J/m² where at most 0.45 was allowed, and 73% of signs right where 80% were needed", "least_change_taken_as_resolved": "0.8 J/m²"}}, "failed": {"a work of adhesion's change between two substrates": "an error in a change of 0.68 J/m², against a bar of 0.45 and 0.60 for predicting no change"}}, "known_limit": "The work to part is the strained film's, while the metal's surface energy is the unstrained one. The contact angle, the cap on the work of adhesion and any interface energy therefore mix the two, and may be biased where the strain changes the film's area by over 5%, as it does in this cell. The size of that bias wasn't calculated.", "work_of_adhesion_J_per_m2": 0.49, "work_to_part_J_per_m2": 0.49, "work_to_part_before_sides_relax_J_per_m2": 0.51, "work_to_part_by_PET_MAD_J_per_m2": 0.35, "given_back_as_sides_relax_J_per_m2": {"film": 0.01, "ceramic": 0.01}, "contact_angle_degrees": 129, "metal_surface_energy_J_per_m2": 1.29, "ceramic_surface_energy_mean_of_both_faces_J_per_m2": 0.86, "first_layer_above_highest_ceramic_atom_angstrom": 2.71, "first_layer_to_nearest_ceramic_atom": {"Ag–F": {"least_angstrom": 2.67, "mean_angstrom": 2.92, "film_atoms": 8, "film_atoms_near_the_least": 4, "near_means_within_angstrom": 0.35}, "Ag–Ca": {"least_angstrom": 3.25, "mean_angstrom": 3.36, "film_atoms": 8, "film_atoms_near_the_least": 8, "near_means_within_angstrom": 0.35}}, "in_the_top_angstrom_of_a_cell_of_the_bare_face": "2 F and 1 Ca", "area_angstrom2": 62.2, "film_principal_strains": [-0.0033, -0.0603], "angle_as_laid_between_film_shortest_in_plane_bond_and_face_shortest_repeat_degrees": 0.0, "k_mesh": [5, 2, 1], "electron_barrier_with_HSE06_edges_eV": 4.3, "ceramic_HSE06_gap_on_its_mesh_eV": 9.53, "barrier_range_over_the_middle_atoms_eV": 0.19, "barrier_definition": "The bulk's HSE06 conduction edge, lined up on the electrostatic potential at the slab's middle atoms, less the slab's r²SCAN+rVV10 Fermi level. The range is the span of those atoms' line-ups. That span is between single sites of a thin, relaxed slab, and isn't the mean's error. In 173 test designs the innermost atoms alone moved the mean by at most about 0.25 eV.", "bulk_HSE06_and_r2SCAN_edges_seconds_on_16_CPUs": 4, "structure_relaxed_by_PET_MAD": {"cell_angstrom": [[0.0, 5.416, 0.0], [-11.489, 0.0, 0.0], [0.0, 0.0, 27.789]], "elements": ["F", "F", "F", "F", "F", "F", "Ca", "Ca", "Ca", "F", "F", "F", "F", "F", "F", "Ca", "Ca", "Ca", "F", "F", "F", "F", "F", "F", "Ca", "Ca", "Ca", "F", "F", "F", "F", "F", "F", "Ca", "Ca", "Ca", "F", "F", "F", "F", "F", "F", "Ca", "Ca", "Ca", "Ag", "Ag", "Ag", "Ag", "Ag", "Ag", "Ag", "Ag", "Ag", "Ag", "Ag", "Ag", "Ag", "Ag", "Ag", "Ag", "Ag", "Ag", "Ag", "Ag", "Ag", "Ag", "Ag", "Ag", "Ag", "Ag", "Ag", "Ag", "Ag", "Ag", "Ag", "Ag"], "positions_angstrom": [[-5.745, 4.127, 5.501], [-1.915, 4.127, 5.501], [-9.575, 4.127, 5.501], [-5.745, 1.294, 5.5], [-1.915, 1.294, 5.5], [-9.575, 1.294, 5.5], [-7.66, 0.002, 5.657], [-3.83, 0.002, 5.657], [-0.0, 0.002, 5.657], [-7.66, 1.362, 7.443], [-3.83, 1.362, 7.443], [-0.0, 1.362, 7.443], [-7.66, 4.058, 7.443], [-3.83, 4.058, 7.443], [-0.0, 4.058, 7.443], [-5.745, 2.71, 7.361], [-1.915, 2.71, 7.361], [-9.574, 2.71, 7.361], [-5.745, 4.062, 9.341], [-1.915, 4.062, 9.341], [-9.574, 4.062, 9.341], [-5.745, 1.354, 9.341], [-1.915, 1.354, 9.341], [-9.574, 1.354, 9.341], [-7.66, 0.0, 9.342], [-3.83, 0.0, 9.342], [0.0, 0.0, 9.342], [-7.68, 1.354, 11.278], [-3.81, 1.354, 11.277], [-0.001, 1.357, 11.278], [-7.667, 4.047, 11.276], [-3.823, 4.047, 11.273], [-0.0, 4.049, 11.264], [-5.745, 2.7, 11.308], [-1.914, 2.704, 11.288], [-9.576, 2.704, 11.29], [-5.742, 4.088, 13.252], [-1.897, 4.079, 13.262], [-9.591, 4.079, 13.265], [-5.744, 1.293, 13.219], [-1.896, 1.299, 13.293], [-9.595, 1.3, 13.293], [-7.658, -0.012, 13.064], [-3.832, -0.012, 13.063], [-0.0, -0.016, 13.057], [-7.196, 6.692, 16.045], [-4.365, 6.694, 16.035], [-1.498, 6.721, 15.863], [-10.057, 6.731, 15.865], [-7.175, 9.393, 16.02], [-4.341, 9.395, 16.016], [-1.47, 9.421, 15.864], [-10.038, 9.432, 15.865], [-8.676, 8.048, 18.086], [-5.767, 8.045, 18.144], [-2.862, 8.046, 18.082], [-0.024, 8.086, 18.01], [-8.672, 5.336, 18.083], [-5.764, 5.332, 18.139], [-2.86, 5.337, 18.077], [-0.021, 5.378, 18.006], [-7.203, 6.689, 20.251], [-4.331, 6.689, 20.251], [-1.458, 6.689, 20.251], [-10.076, 6.689, 20.251], [-7.203, 9.398, 20.251], [-4.331, 9.398, 20.251], [-1.458, 9.398, 20.251], [-10.076, 9.398, 20.251], [-8.639, 8.044, 22.289], [-5.767, 8.044, 22.289], [-2.895, 8.044, 22.289], [-0.022, 8.044, 22.289], [-8.639, 5.335, 22.289], [-5.767, 5.335, 22.289], [-2.895, 5.335, 22.289], [-0.022, 5.335, 22.289]]}, "structure_relaxed_by_DFT": {"cell_angstrom": [[0.0, 5.416, 0.0], [-11.489, 0.0, 0.0], [0.0, 0.0, 27.789]], "elements": ["F", "F", "F", "F", "F", "F", "Ca", "Ca", "Ca", "F", "F", "F", "F", "F", "F", "Ca", "Ca", "Ca", "F", "F", "F", "F", "F", "F", "Ca", "Ca", "Ca", "F", "F", "F", "F", "F", "F", "Ca", "Ca", "Ca", "F", "F", "F", "F", "F", "F", "Ca", "Ca", "Ca", "Ag", "Ag", "Ag", "Ag", "Ag", "Ag", "Ag", "Ag", "Ag", "Ag", "Ag", "Ag", "Ag", "Ag", "Ag", "Ag", "Ag", "Ag", "Ag", "Ag", "Ag", "Ag", "Ag", "Ag", "Ag", "Ag", "Ag", "Ag", "Ag", "Ag", "Ag", "Ag"], "positions_angstrom": [[-5.745, 4.127, 5.501], [-1.915, 4.127, 5.501], [-9.575, 4.127, 5.501], [-5.745, 1.294, 5.5], [-1.915, 1.294, 5.5], [-9.575, 1.294, 5.5], [-7.66, 0.002, 5.657], [-3.83, 0.002, 5.657], [-0.0, 0.002, 5.657], [-7.66, 1.362, 7.443], [-3.83, 1.362, 7.443], [-0.0, 1.362, 7.443], [-7.66, 4.058, 7.443], [-3.83, 4.058, 7.443], [-0.0, 4.058, 7.443], [-5.745, 2.71, 7.361], [-1.915, 2.71, 7.361], [-9.574, 2.71, 7.361], [-5.745, 4.062, 9.341], [-1.915, 4.062, 9.341], [-9.574, 4.062, 9.341], [-5.745, 1.354, 9.341], [-1.915, 1.354, 9.341], [-9.574, 1.354, 9.341], [-7.66, 0.0, 9.342], [-3.83, 0.0, 9.342], [0.0, 0.0, 9.342], [-7.67, 1.357, 11.246], [-3.818, 1.358, 11.246], [-0.0, 1.357, 11.243], [-7.671, 4.052, 11.246], [-3.817, 4.052, 11.245], [-0.0, 4.051, 11.243], [-5.744, 2.705, 11.313], [-1.914, 2.704, 11.306], [-9.575, 2.703, 11.307], [-5.743, 4.104, 13.168], [-1.9, 4.1, 13.208], [-9.589, 4.1, 13.208], [-5.744, 1.296, 13.165], [-1.901, 1.302, 13.201], [-9.589, 1.301, 13.2], [-7.654, -0.006, 13.045], [-3.835, -0.005, 13.044], [0.0, -0.005, 13.038], [-7.19, 6.71, 15.993], [-4.348, 6.709, 15.987], [-1.48, 6.719, 15.848], [-10.056, 6.718, 15.853], [-7.189, 9.414, 15.981], [-4.346, 9.413, 15.975], [-1.477, 9.422, 15.84], [-10.056, 9.422, 15.843], [-8.668, 8.064, 18.024], [-5.766, 8.061, 18.072], [-2.867, 8.063, 18.02], [-0.023, 8.064, 17.963], [-8.668, 5.354, 18.02], [-5.767, 5.351, 18.069], [-2.868, 5.354, 18.016], [-0.024, 5.354, 17.958], [-7.204, 6.705, 20.164], [-4.332, 6.705, 20.164], [-1.459, 6.705, 20.164], [-10.076, 6.705, 20.164], [-7.204, 9.413, 20.164], [-4.332, 9.413, 20.164], [-1.459, 9.413, 20.164], [-10.076, 9.413, 20.164], [-8.64, 8.059, 22.201], [-5.768, 8.059, 22.201], [-2.895, 8.059, 22.201], [-0.023, 8.059, 22.201], [-8.64, 5.351, 22.201], [-5.768, 5.351, 22.201], [-2.895, 5.351, 22.201], [-0.023, 5.351, 22.201]]}, "run_times": ["search of a film's placings with PET-MAD (77 atoms): 85 s on 16 vCPUs (AMD EPYC).", "r²SCAN+rVV10 relaxation of a slab, 5 runs (32 to 77 atoms): 24 to 445 s each on 16 vCPUs (AMD EPYC, Intel Xeon).", "r²SCAN+rVV10 levels of a slab (77 atoms): 61 s on 16 vCPUs (AMD EPYC)."]}